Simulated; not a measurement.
{"formula": "Y2Zn17", "space_group": "P6_3/mmc", "property": "Bader charges", "method": {"name": "r²SCAN, with Bader's analysis of the density", "program": "our DFT code", "known_error": "In our tests on over 100 crystals, our DFT code's and VASP's mean charges of an element differed by 0.01 e in the median, and by about 0.3 e at most, in perchlorates, where our DFT code's match a calculation with all the electrons."}, "notes": ["Sites are numbered by element in the order of the structure's list, and are given only where an element's atoms differ by 0.05 e or more.", "A Bader charge is not an oxidation state: in a salt it's usually smaller, and in an alloy it also counts how the atoms share the space.", "Our own script averages the atoms' charges, and gives any maximum of the density on a bond between two like atoms of a non-metal or metalloid to those atoms.", "Electrons between the atoms, as in an electride, count as an atom's unless the density has a maximum there."], "values": {"mean_charges_e": {"Y": 1.62, "Zn": -0.19}, "charges_of_unlike_sites_e": {"Zn1": -0.13, "Zn2": -0.17, "Zn3": -0.2, "Zn4": -0.22}, "mean_basin_volumes_Å3": {"Y": 16.4, "Zn": 15.3}}, "structure": {"cell": {"a": 8.859, "c": 8.637}, "sites": [["Y", "2b", 0, 0, 0.25], ["Y", "2c", "1/3", "2/3", 0.25], ["Zn", "4f", "1/3", "2/3", 0.6016], ["Zn", "6g", 0.5, 0, 0], ["Zn", "12j", 0.369, 0.0397, 0.25], ["Zn", "12k", 0.1623, 0.3246, 0.0197]], "relaxed_in": "r²SCAN", "starting_structure": "a calculated one from the Materials Project"}, "ground_state": {"method": "r²SCAN", "program": "our DFT code", "energy_above_hull_meV_per_atom": 0, "magnetic_order": "none"}, "run_times": {"this_property": ["Our DFT code, r²SCAN single point with Bader charges (38 atoms, 6×6×6 k-mesh): 60 s on 16 vCPUs (Intel Xeon)."]}}